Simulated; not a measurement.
{"formula": "La2AuC2", "space_group": "C2/c", "property": "optical response and colour of a metal", "method": {"name": "r²SCAN", "program": "dft", "known_error": "In our tests on 21 metals, its reflectance near 633 nm missed the measured one by 4 percentage points in the median, but by 19 to 28 in copper, TiN and AuAl₂, and in an earlier test by 38 in VN."}, "notes": ["The spectrum is that of independent particles, without local fields or spin–orbit coupling. The free electrons' damping isn't calculated, but taken as 0.1 eV. The transitions between bands are smeared by 0.1 eV, and their lifetimes, which would smooth peaks and dips, are left out.", "A reflectance is a flat surface's at normal incidence, and the colour is that of its mirror reflection in daylight. They and ε are means over polarisations. The film is free-standing and has that mean ε, and the sunlight is AM1.5G. The sphere is far smaller than the wavelength, and a value for a range is a mean over photon energy. The dip is the lowest clear local minimum from 390 to 750 nm, and its place is only rough.", "r²SCAN puts the filled d bands of Au too high, so any transitions from them begin too low, in a true metal by some tenths of an eV. r²SCAN misplaces the f levels of La, so the transitions from or to them are unreliable.", "The lowest plasmon is taken as the first energy at which ε₁ rises through zero with an ε₂ under 2, or under 5 if that zero is sharp. The strongest peak of energy loss can lie far higher. Over 8 eV ε₁ often grazes zero, so the plasmon can be many eV wide, and another zero could have counted. Its energy hasn't been tested against measurement."], "values": {"unscreened_plasma_energy_of_free_electrons_eV": 2.37, "least_unscreened_plasma_energy_over_polarisations_eV": 1.77, "polarisation_of_plasmon_and_onset": "in the direction in which the crystal conducts best", "lowest_plasmon_eV": 12.43, "interband_onset_eV": null, "reflectance_percent": {"450 nm": 19, "550 nm": 45, "633 nm": 52, "650 nm": 52}, "permittivity_at_633_nm": {"ε1": -2.3, "ε2": 11}, "dip_in_reflectance": {"wavelength_nm": 440, "reflectance_percent": 19}, "interband_ε2": {"0.5 eV": 30, "0.75 eV": 33, "1 eV": 24, "1.25 eV": 17, "1.5 eV": 13, "2 eV": 10, "3 eV": 3.9, "5 eV": 7.8}, "plasmonic_quality_−ε1/ε2_at_633_nm": 0.21, "colour_CIELAB": {"L*": 72, "a*": 0, "b*": 33, "C*": 33}, "sunlight_absorbed_by_an_opaque_piece_percent": 53, "daylight_through_a_10_nm_film_percent": 51, "width_of_hyperbolic_range_eV": 0.0, "absorption_of_a_small_sphere_in_water_um2_per_um3": {"400 to 700 nm": 26, "700 to 1350 nm": 8.0}, "mean_interband_ε2_from_800_to_2500_nm": 24}, "structure": {"cell": {"a": 14.647, "b": 4.279, "c": 7.149, "beta": 102.77}, "sites": [["La", "8f", 0.1446, 0.1763, 0.1355], ["Au", "4e", 0, 0.6635, 0.25], ["C", "8f", 0.227, 0.3687, 0.5271]], "relaxed_in": "r²SCAN", "starting_structure": "a calculated one from the Alexandria database"}, "ground_state": {"method": "r²SCAN", "program": "dft", "energy_above_hull_meV_per_atom": 29, "magnetic_order": "none"}, "notes_on_the_results": {"notes": ["The free electrons' plasma energy is 2.37 eV (2.8 along b, 2.4 along c and 1.8 perpendicular to the bc plane). The plasmon is given for light polarised in the direction in which the crystal conducts best. That polarisation's ε₁ first rises through zero at 0.52 eV, but with an ε₂ of 48 that is too damped to count as a plasmon. The lowest zero that is sharp, or has little loss, is the plasmon at 12.43 eV.", "Up to 8 eV, the mean ε₂ of the transitions between bands has a local peak of 8.4 at 4.6 eV. For light polarised in the direction in which the crystal conducts best, the ε₂ of the transitions between bands is already over 1 at 0.3 eV, the lowest energy that is looked at, so no onset is given. A clear window, in which it stays under 1 just above the plasmon, is looked for only where the plasmon lies under 5 eV.", "At 633 nm, by axis, ε is −6.3 + 7.4i along b, −2.3 + 11i nearly perpendicular to the bc plane and 1.8 + 14i at 5° from c. Depending on the polarisation, the reflectance runs from 46 to 61%, a contrast of 15 points.", "Between 0.5 and 5 eV, a small sphere of it in water absorbs with its most prominent peak at 2.36 eV, where its cross-section for each volume is 42 μm² per μm³ and ε is −1.9 + 3.7i for the polarisation that absorbs most. By 5 eV that cross-section has risen further, to 51. The sphere's plasmon needs ε₁ near −3.5 and a small ε₂.", "From 0.47 eV to 2.05 eV, ε₁ is negative for one polarisation and positive for another, and that is the widest of several such stretches. But to count as hyperbolic it has to be larger in size than ε₂ in both, and no such range is 0.05 eV wide. Within that stretch it comes nearest at 1.68 eV, where ε is −7.9 + 12i along b and 5.3 + 11i at 8° from c."]}, "run_times": {"this_property": ["r²SCAN single point with independent-particle optics (10 atoms, 270 k-points, 160 bands, k·p interpolation between the k-points): 2.4 min on 4 vCPUs (AMD EPYC)."]}}